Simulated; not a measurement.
{"formula": "PtSn", "space_group": "P6_3/mmc", "property": "relaxed structure and ground state", "method": {"name": "RPBE", "program": "dft", "in_general": "The crystal is relaxed with density functional theory in a plane-wave PAW code, using RPBE, a GGA functional, with spin. DFT starts from a learned potential's guess (PET-MAD or PET-OMat) where that lies near the starting structure, and from the starting structure too where the guess goes far. A few collinear magnetic orders are tried wherever a moment survives, and the relaxation keeps the starting symmetry unless such an order lowers it. All this is at 0 K, for perfectly ordered crystals, without zero-point energy, spin–orbit coupling, a Hubbard U or long-range dispersion forces."}, "values": {"volume_Å3_per_atom": 21.32, "density_g_per_cm3": 12.22, "formation_energy_eV_per_atom": -0.546, "band_gap_eV": 0.0, "magnetic_order": "none"}, "structure": {"cell": {"a": 4.215, "c": 5.543}, "sites": [["Pt", "2a", 0, 0, 0], ["Sn", "2c", "1/3", "2/3", 0.25]], "relaxed_in": "RPBE", "starting_structure": "a measured one from the Crystallography Open Database", "before_relaxation": {"space_group": "P6_3/mmc", "cell": {"a": 4.108, "c": 5.45}, "sites": [["Pt", "2a", 0, 0, 0], ["Sn", "2c", "1/3", "2/3", 0.25]]}}, "measured": ["Measured at an unlisted temperature: a = 4.108 Å and c = 5.450 Å (Durussel et al., Journal of Alloys and Compounds 215, 175, 1994; COD 1539840). The relaxed volume is 7.1% larger."], "notes_on_the_results": {"notes": ["Relaxed PtSn: space group P6_3/mmc, 4 atoms in the primitive cell, 21.32 Å³ per atom, 12.22 g/cm³", "Neighbours: Pt has 2 Pt at 2.77 Å and 6 Sn at 2.80 Å. Sn has 6 Pt at 2.80 Å. The shortest Sn–Sn distance is 3.69 Å.", "Formation energy: −0.546 eV per atom, from fcc Pt (space group Fm-3m) and grey Sn (space group Fd-3m).", "Magnetism: no moments. No lower state came from starting with parallel spins.", "Band gap (RPBE): none, so it is a metal. The density of states at the Fermi level, averaged over about 0.1 eV, is 0.39 per eV per atom."]}, "run_times": {"this_calculation": ["RPBE single point, 4 runs (4 atoms): from 3 s (180 k-points, spin-polarised) to 4 s (567 k-points, spin-polarised, light settings) on 4 vCPUs (AMD EPYC), summing to 13 s.", "RPBE relaxation, 2 runs (4 atoms): 5 s (567 k-points, 6 steps) and 12 s (3,072 k-points, 5 steps) on 4 vCPUs (AMD EPYC).", "RPBE single point with band energies (4 atoms, 700 k-points, bands at 218 k-points): 6 s on 4 vCPUs (AMD EPYC).", "Together these used 2.4 vCPU-minutes."]}}